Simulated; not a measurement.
{"formula": "K3AgCu2F9", "space_group": "P-3m1", "property": "magnetic ground state among collinear orders", "method": {"name": "r²SCAN", "program": "dft", "known_error": "On oxides and halides that come out as metals without a U in our tests, it told rightly whether a magnet has a net moment or is an antiferromagnet in 25 of 44, and gave moments to 32 of 38 that have no magnetic order. Its competing phases and elements may have used any of our builds. Put on one zero, their energies agreed within 0.13 meV per atom in nine of ten, but about one magnetic run in fifty ended in another state."}, "notes": ["The moments are spins alone, and a site's is that within a sphere whose radius is about 0.4 of its atom's shortest bond.", "A label such as F1 counts that element's sites, in the structure's order.", "Without a U, r²SCAN can turn an insulating oxide or halide with moments into a metal.", "r²SCAN can give a metal moments that are too large, or that the real one lacks, and can choose the wrong order."], "caution": "Some of these results are doubtful; see the notes after them.", "structure": {"cell": {"a": 5.793, "c": 7.222}, "sites": [["K", "1a", 0, 0, 0], ["K", "2d", "1/3", "2/3", 0.338], ["Ag", "1b", 0, 0, 0.5], ["Cu", "2d", "1/3", "2/3", 0.8476], ["F", "3e", 0.5, 0, 0], ["F", "6i", 0.1769, 0.8231, 0.691]], "relaxed_in": "r²SCAN", "starting_structure": "a calculated one from the Alexandria database"}, "values": {"magnetic_order": "antiferromagnetic", "kind_of_order_is_decided_in_this_method": false, "net_moment_μB_per_formula_unit": 0.0, "site_moments_μB": {"Ag": [0.13, -0.13], "Cu": [0.85, -0.85], "F1": [0.08, -0.08, 0.0], "F2": [0.09, -0.09, 0.02, -0.02]}, "list_of_orders": [{"order": "spins opposed in 1/3 of the Cu–Cu pairs at 4.01 Å and 2/3 at 6.01 Å", "energy_meV_per_magnetic_atom": -6.1}, {"order": "spins opposed in none of the Cu–Cu pairs at 4.01 Å and all at 6.01 Å (no moment on Ag)", "energy_meV_per_magnetic_atom": -5.7}, {"order": "parallel spins (0.3 μB on Ag)", "energy_meV_per_magnetic_atom": 0}]}, "ground_state": {"method": "r²SCAN", "program": "dft", "energy_above_hull_meV_per_atom": 14}, "notes_on_the_results": {"notes": ["By their coarse meshes of k-points, the list's energies can be several meV off.", "Spins are opposed in 2/3 of the Cu–Cu pairs at 4.00 Å and in 2/3 at 5.79 Å. The spins form alternating (102) layers, 2.9 Å apart. The pairs that F bridges at over 140° are Cu–F–Cu at 4.00 Å (180°), 2/3 opposed.", "This is the lowest state found from 12 collinear starts. The list's distances and energies, per Cu, are from rougher runs with fewer k-points, on the structure relaxed from parallel spins. The order that ends lowest has 2/3 of Cu–Cu at 4.01 Å and 2/3 at 6.01 Å opposed. With the two compared states relaxed and with the full k-points, this state lies 31 meV per Cu below parallel spins. The order that is lowest in the list ends 7.0 meV per Cu above this one. The list leaves out further states, from +0.5 up.", "This order drops a symmetry axis through the Ag and Cu ions, whose partly filled d level can then take a filling of its orbitals that parallel spins may have missed. So its difference from parallel spins may not be a coupling of the spins, and the order is in doubt.", "In its magnetic order, a distortion strains the crystal by up to 1.1% and shifts atoms by up to 0.08 Å, which is averaged out in the structure that is given. Before that averaging, Cu has 6 F at 1.90 to 2.05 Å."]}}